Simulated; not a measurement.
{"formula": "Ti3IrTe8", "space_group": "R-3m", "property": "relaxed structure and formation energy", "method": {"name": "r²SCAN+rVV10", "program": "dft", "known_error": "On layered crystals in our tests, it missed measured formation enthalpies by 0.08 eV per atom and volumes by 1.9% on average. Its competing phases and elements may have used any of our builds. Put on one zero, their energies agreed within 0.13 meV per atom in nine of ten, but about one magnetic run in fifty ended in another state."}, "notes": ["A learned potential took the relaxation's first steps, and DFT finished it. No distortion of lower symmetry was looked for, except any that an order of spins or orbitals brings, so the crystal may be unstable against one.", "The values with spin–orbit coupling rest on a further run, with no atom moved. All the others leave it out.", "The hull is built from a list of measured and predicted phases of these elements, in the same method. Most of those were relaxed by a learned potential and then loosely by DFT, which in a few left the potential's cell as it was.", "In our tests the cohesive energies of 22 transition metals missed by 0.4 eV per atom on average, and a compound carries its elements' errors in proportion.", "The states at the Fermi level are averaged over about 0.1 eV.", "A label such as Te1 counts that element's sites, in the structure's order.", "Our list of phases has no other structure of this formula, so none was compared."], "values": {"formation_energy_eV_per_atom": -0.646, "energy_above_hull_meV_per_atom": 62, "cohesive_energy_eV_per_atom": 4.18, "band_gap_eV": 0.0, "states_at_fermi_level_per_eV_per_atom": 0.37, "unenhanced_sommerfeld_coefficient_mJ_per_K2_per_mol_of_atoms": 0.86, "density_g_per_cm3": 6.82, "volume_Å3_per_atom": 27.52, "magnetic_order": "none", "formation_energy_with_spin_orbit_eV_per_atom": -0.64, "band_gap_with_spin_orbit_eV": 0.0, "states_at_fermi_level_with_spin_orbit_per_eV_per_atom": 0.42, "dimensions_of_bonding": 2, "is_polar": false, "nearest_neighbours_Å": {"Ir–Te": 2.7, "Ti–Te": 2.76}, "neighbours": {"Ti": "6 Te at 2.76 Å [TiTe₆ octahedron, angles 85 to 95°]", "Ir": "6 Te at 2.70 Å [IrTe₆ octahedron, angles 84 to 96°]", "Te1": "3 Ti at 2.76 Å", "Te2": "1 Ir at 2.70 Å and 2 Ti at 2.76 Å"}, "shortest_distances_of_other_pairs_Å": {"Ti–Ti": 3.71, "Ti–Ir": 3.71}, "lowest_mixture_of_other_formulas": [{"formula": "TiTe2", "space_group": "P-3m1", "share_of_atoms": 0.75, "formation_energy_eV_per_atom": -0.83, "structure_is_from": "the Materials Project"}, {"formula": "IrTe2", "space_group": "C2/m", "share_of_atoms": 0.25, "formation_energy_eV_per_atom": -0.341, "structure_is_from": "the Materials Project"}], "energy_above_that_mixture_meV_per_atom": 62}, "structure": {"cell": {"a": 7.422, "c": 20.771}, "sites": [["Ti", "9d", 0.5, 0, 0.5], ["Ir", "3b", 0, 0, 0.5], ["Te", "6c", 0, 0, 0.2501], ["Te", "18h", 0.1631, 0.8369, 0.5821]], "relaxed_in": "r²SCAN+rVV10", "before_relaxation": {"source": "a calculated one from the Alexandria database", "space_group": "R-3m", "cell": {"a": 7.412, "c": 22.059}, "sites": [["Ti", "9d", 0.5, 0, 0.5], ["Ir", "3b", 0, 0, 0.5], ["Te", "6c", 0, 0, 0.2467], ["Te", "18h", 0.1635, 0.8365, 0.5786]]}}, "notes_on_the_results": {"notes": ["Through its 6 Te, Ti shares edges with 4 Ti and 2 Ir. Through its 6 Te, Ir shares edges with 6 Ti.", "The strongest bonds, judged by their lengths, form layers, and the shortest contact between those is Te–Te at 4.07 Å.", "The formation energy is relative to ω-Ti (lower in r²SCAN+rVV10 than its usual form), fcc Ir and trigonal Te.", "No lower state came from starting with parallel or opposed spins. The first, coarse run had moments, which died in the relaxation."]}, "run_times": {"relaxation_and_ground_state": ["The learned potential PET-MAD, first guess at the structure, which DFT may not use (12 atoms): 17 s on 4 vCPUs (AMD EPYC).", "r²SCAN+rVV10 single point, 6 runs (12 atoms): from 14 s (3×3×3 k-mesh, spin-polarised) to 26 s (100 k-points, spin-polarised, light settings) on 4 vCPUs (Intel Xeon), summing to 1.9 min.", "r²SCAN+rVV10 single point, 5 runs (spin-polarised, light settings): from 20 s (12 atoms, 100 k-points) to 60 s (24 atoms, 64 k-points) on 16 vCPUs (Intel Xeon), summing to 3.0 min.", "r²SCAN+rVV10 relaxation, 3 runs (12 atoms): from 20 s (320 k-points, 4 steps) to 46 s (5×5×5 k-mesh, spin-polarised, 7 steps) on 16 vCPUs (Intel Xeon), summing to 94 s.", "r²SCAN+rVV10 single point with band energies (12 atoms, 162 k-points, bands at 90 k-points): 38 s on 16 vCPUs (Intel Xeon).", "r²SCAN+rVV10 single point with density of states (12 atoms, 4×4×4 k-mesh, 8×8×8 k-mesh for the density of states): 12 s on 16 vCPUs (Intel Xeon).", "r²SCAN+rVV10+SOC single point with density of states (12 atoms, 4×4×4 k-mesh, 8×8×8 k-mesh for the density of states): 36 s on 16 vCPUs (Intel Xeon).", "Together these used 1.8 vCPU-hours."]}}